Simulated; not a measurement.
{"formula": "TiO", "space_group": "C2/m", "property": "magnetic ground state among collinear orders", "method": {"name": "r²SCAN+U (U = 1.4 eV on Ti)", "program": "dft", "known_error": "On oxides and halides with a U in our tests, it told rightly whether a magnet has a net moment or is an antiferromagnet in 158 of 184, missed measured ordered moments by 0.3 μB on average, and gave an order to 10 of 11 that really have none. Its competing phases and elements may have used any of our builds. Put on one zero, their energies agreed within 0.13 meV per atom in nine of ten, but about one magnetic run in fifty ended in another state."}, "notes": ["The moments are spins alone, and a site's is that within a sphere whose radius is about 0.4 of its atom's shortest bond.", "A label such as Ti1 counts that element's sites, in the structure's order.", "A real form can lie above another if it is made at high pressure or temperature. DFT can also misrank two forms, as r²SCAN puts rutile above anatase, and hcp Co above bcc.", "A U can give moments to a compound with one d electron that really has none, as it does the metal SrVO₃, and VO₂, whose ions really pair."], "caution": "Some of these results are doubtful; see the notes after them.", "structure": {"cell": {"a": 9.487, "b": 4.188, "c": 5.884, "beta": 107.88}, "sites": [["Ti", "2a", 0, 0, 0], ["Ti", "4i", 0.3375, 0, 0.6697], ["Ti", "4i", 0.3565, 0, 0.1693], ["O", "2d", 0, 0.5, 0.5], ["O", "4i", 0.1753, 0, 0.3234], ["O", "4i", 0.1778, 0, 0.8497]], "relaxed_in": "r²SCAN+U (U = 1.4 eV on Ti)", "starting_structure": "a measured one from the Crystallography Open Database"}, "values": {"magnetic_order": "antiferromagnetic", "kind_of_order_is_decided_in_this_method": true, "net_moment_μB_per_formula_unit": 0.0, "site_moments_μB": {"Ti1": [0.72, -0.72], "Ti2": [0.31, -0.31], "Ti3": [0.74, -0.74]}, "list_of_orders": [{"order": "the ground state's order (spins opposed in none of the Ti2–Ti3 pairs at 2.73 Å, all of the Ti1–Ti3 pairs at 2.82 Å, none of the Ti2–Ti3 pairs at 2.89 Å, all of the Ti2–Ti2 pairs at 3.04 Å, all of the Ti2–Ti3 pairs at 3.09 Å, none at 3.13 Å, all of the Ti3–Ti3 pairs at 4.04 Å, all of the Ti2–Ti2 pairs at 4.20 Å and all of the Ti1–Ti2 pairs at 4.23 Å)", "energy_meV_per_magnetic_atom": -69}, {"order": "spins opposed in none of the Ti2–Ti3 pairs at 2.73 Å, all of the Ti1–Ti3 pairs at 2.82 Å, none of the Ti2–Ti3 pairs at 2.89 Å, none of the Ti2–Ti2 pairs at 3.04 Å, all of the Ti2–Ti3 pairs at 3.09 Å, all at 3.13 Å, all of the Ti3–Ti3 pairs at 4.04 Å, all of the Ti2–Ti2 pairs at 4.20 Å and none of the Ti1–Ti2 pairs at 4.23 Å", "energy_meV_per_magnetic_atom": -59}, {"order": "spins opposed in none of the Ti2–Ti3 pairs at 2.73 Å, all of the Ti1–Ti3 pairs at 2.82 Å, none of the Ti2–Ti3 pairs at 2.89 Å, all of the Ti2–Ti2 pairs at 3.04 Å, none of the Ti2–Ti3 pairs at 3.09 Å, all at 3.13 Å, none of the Ti3–Ti3 pairs at 4.04 Å, none of the Ti2–Ti2 pairs at 4.20 Å and none of the Ti1–Ti2 pairs at 4.23 Å", "energy_meV_per_magnetic_atom": -30}, {"order": "spins opposed in none of the Ti2–Ti3 pairs at 2.73 Å, all of the Ti1–Ti3 pairs at 2.82 Å, none of the Ti2–Ti3 pairs at 2.89 Å, none of the Ti2–Ti2 pairs at 3.04 Å, none of the Ti2–Ti3 pairs at 3.09 Å, none at 3.13 Å, none of the Ti3–Ti3 pairs at 4.04 Å, none of the Ti2–Ti2 pairs at 4.20 Å and all of the Ti1–Ti2 pairs at 4.23 Å", "energy_meV_per_magnetic_atom": 0}, {"order": "spins opposed in all of the Ti2–Ti3 pairs at 2.73 Å, half of the Ti1–Ti3 pairs at 2.82 Å, none of the Ti2–Ti3 pairs at 2.89 Å, half of the Ti2–Ti2 pairs at 3.04 Å, none of the Ti2–Ti3 pairs at 3.09 Å, half at 3.13 Å, all of the Ti3–Ti3 pairs at 4.04 Å, all of the Ti2–Ti2 pairs at 4.20 Å and all of the Ti1–Ti2 pairs at 4.23 Å", "energy_meV_per_magnetic_atom": 4.9}]}, "ground_state": {"method": "r²SCAN+U", "program": "dft", "energy_above_hull_meV_per_atom": 19}, "notes_on_the_results": {"notes": ["By their coarse meshes of k-points, the list's energies can be several meV off.", "Another structure of this formula, one from the Materials Project in space group P-62m, lies 6 meV per atom below the crystal.", "The lowest calculated mixture of competing phases rests on the fitted energy of Ti, with which that metal's compounds are usually off by 0.1 eV for each of its atoms, and seldom by over 0.3. Alloys and other metal-rich compounds of Ti are left out in r²SCAN+U, and one of them might lower the mixture.", "Spins are opposed in all of the Ti1–Ti3 pairs at 2.84 Å and in none of the Ti3–Ti3 pairs at 3.16 Å. The spins form alternating (001) layers, 0.9 to 3.7 Å apart. The pairs that O bridges at over 140° are Ti–O–Ti at 4.01 to 4.22 Å (175 to 180°), all opposed; and Ti–O–Ti at 4.19 Å (163 to 172°) and 4.25 Å (174°), all parallel.", "This is the lowest state found from 30 collinear starts. The list's distances and energies, per magnetic atom, are from rougher runs with fewer k-points, on the structure relaxed from parallel spins. With the two compared states relaxed and with the full k-points, this state lies 83 meV per magnetic atom below the state that parallel spins led to. Some spins of a parallel start turned over by themselves, so there is no relaxed parallel state to compare with. The list leaves out further states, from −4.3 up. The atoms that count as magnetic here are 3/5 of the Ti.", "The electrons with a U may settle in several states, and this is the lowest that a search found in this cell. A run that starts from free atoms' orbitals, with high parallel spins, ends instead in another metallic state. That lies 4 meV per atom above the lowest state that a search of the orbitals finds, with both on a starting guess that a learned potential had relaxed and DFT hadn't."]}}